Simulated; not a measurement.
{"formula": "GaS", "space_group": "P6_3/mmc", "property": "the elastic constants, and the bulk, shear and Young's moduli", "method": {"name": "small strains, starting from the crystal as relaxed in LAK", "program": "VASP 6.6.1", "run_in": "LAK", "as_run": ["VASP strained the relaxed crystal, in LAK."], "by_quantity": ["bulk modulus: LAK, Hill's mean"], "in_general": "The cell is strained slightly along each independent direction, its atoms are relaxed, and the elastic constants are read from the stresses, in the ground state's own method and magnetic order. The moduli are Hill's means for a dense polycrystal at 0 K. They say how a perfect crystal gives at first, and nothing of when it yields or breaks. Our DFT code, VASP or ABINIT gives the forces and stresses, and our own scripts fit the constants to them. Outside our DFT code they also relax the atoms, and they correct VASP's stress for its cutoff."}, "notes": ["VASP strained the relaxed crystal, in LAK."], "caution": "Some of these results are doubtful; see the notes after them.", "structure": {"cell": {"a": 3.658, "c": 15.829}, "sites": [["Ga", "4f", "1/3", "2/3", 0.171], ["S", "4f", "1/3", "2/3", 0.6051]], "relaxed_in": "LAK", "starting_structure": "a measured one from the Crystallography Open Database"}, "values": {"bulk_modulus_in_GPa": 43, "shear_modulus_in_GPa": 21, "Young's_modulus_in_GPa": 54}, "notes_on_the_results": {"notes": ["Elastic constants in GPa (atoms relaxed under strains of about 1%, x along a and y in the plane of a and b): C₁₁ = 122, C₁₂ = 29.0, C₁₃ = 12.0, C₃₃ = 64.5, C₄₄ = 6.4.", "A polycrystal, by Hill's mean: bulk modulus 43.5 GPa, shear modulus 21.0 GPa, Young's modulus 54.3 GPa, Poisson's ratio 0.29. The crystal is so anisotropic that the mean is only a rough guide, since Reuss's and Voigt's bounds put the shear modulus between 13.0 and 29.0 GPa.", "The constants are rough, as a strained cell's atoms didn't fully settle."], "on_the_method": {"caveats": ["The constants are rough, as a strained cell's atoms didn't fully settle."]}}, "run_times": {"this_calculation": ["The learned potential PET-OMat, finite-difference Hessian to precondition DFT's relaxation, 5 runs (8 atoms): 8 to 11 s each on 4 vCPUs, summing to 46 s.", "VASP, LAK relaxation in a fixed cell for the elastic constants, 3 runs (8 atoms, 128 k-points): from 4.3 min (1 step) to 16 min (5 steps) on 4 vCPUs (AMD EPYC), summing to 35 min.", "VASP, LAK relaxation in a fixed cell for the elastic constants (8 atoms, 128 k-points, 18 steps): 41 min on 16 vCPUs (AMD EPYC).", "VASP, LAK relaxation in a fixed cell for the elastic constants, unconverged (8 atoms, 128 k-points, 26 steps): 84 min on 16 vCPUs (AMD EPYC).", "VASP, LAK single point for the elastic constants (8 atoms, 128 k-points): 6.6 min on 4 vCPUs (AMD EPYC).", "Together these used 36 vCPU-hours."]}}